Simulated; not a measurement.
{"formula": "Rb6Mn3Br14", "space_group": "P3", "property": "orbital make-up of the electronic states", "method": {"name": "r²SCAN+U+rVV10 (U = 1.7 eV on Mn), with Löwdin's projections of the states", "program": "our DFT code", "known_error": "In our tests on eleven compounds of Cr to Ni, VASP's U, which acts on other orbitals than our DFT code's, gave the d states 1 to 9 points more of the valence edge, in one made the lowest empty state another band's, and moved the d states' centre up by up to 0.4 eV and the anion's p down by up to 0.6 in the five where those were compared, while another choice of orbitals often changes a share by 10 to 60% of itself."}, "notes": ["Our DFT code projects the states on free atoms' orbitals, made orthogonal by Löwdin's method, and our own script averages over energy, so counts and shares are approximate.", "A shell's centre is the mean energy of the middle 80% of its filled states, over all its element's atoms, and its marks are the means around their 10% and 90% points. Its count includes its share of the bonds, so a formally empty shell has one too.", "Energies are from the Fermi level, and states are counted down to −12 eV, or −17 for Rb 4p and Br 4p. A shell may have gaps between its marks, so its centre is a mean and needn't be a level. Weight in a distant band can pull a mark far out, and the centre too.", "The U lowers the filled states of the shell that it acts on and raises the empty ones, so these figures depend on its size.", "Densities of states are of both spins, and are converged to about 5%, except beside narrow peaks and in dips. Those at the Fermi level are averaged over about 0.1 eV, so beside a steep edge they take in its tail.", "The empty d shell of Rb isn't projected on, though those of Ca, Sr and Ba are. So the other atoms' figures take in part of that weight, and can read up to about a fifth higher than they would beside one of those three.", "The rest of the states lies in shells that aren't named, such as most elements' outer s, or in no orbital, as between the atoms. Most metals' empty p shells aren't projected on, so their neighbours' counts and shares take in part of that weight.", "These states are calculated without spin–orbit coupling, which would split Br 4p and Rb 4p.", "The remaining notes are on the crystal's structure and ground state.", "r²SCAN+U+rVV10 can choose the wrong magnetic order, or give one to a crystal that really has none."], "caution": "The crystal's structure or ground state is in some doubt; see the notes after the results.", "values": {"filled_shells": {"Rb 4p": {"electrons_per_atom": 6.0, "centre_eV": -9.47, "lower_mark_eV": -9.5, "upper_mark_eV": -9.4}, "Mn 3d": {"electrons_per_atom": 5.2, "centre_eV": -3.31, "lower_mark_eV": -5.0, "upper_mark_eV": -0.8}, "Br 4p": {"electrons_per_atom": 5.6, "centre_eV": -1.63, "lower_mark_eV": -3.2, "upper_mark_eV": -0.7}}, "states_at_the_fermi_level_per_eV_per_atom": 0.27, "mean_states_per_eV_per_atom_in_ranges_from_the_fermi_level": {"−1.5 to 0 eV": 1.24, "−0.3 to 0 eV": 0.47, "0 to 0.3 eV": 0.29, "0 to 1.5 eV": 0.058}, "shares_at_the_fermi_level_percent": {"Br 4p": 76, "Mn 3d": 22, "the rest": 2}, "states_at_the_fermi_level_per_eV_per_atom_of_its_element": {"Mn 3d": 0.46, "Br 4p": 0.34}}, "structure": {"cell": {"a": 11.912, "c": 6.764}, "sites": [["Rb", "3d", 0.0439, 0.4749, 0], ["Rb", "3d", 0.2878, 0.1992, 0.4997], ["Mn", "1a", 0, 0, 0.0722], ["Mn", "1b", "1/3", "2/3", 0.5767], ["Mn", "1c", "2/3", "1/3", 0.7412], ["Br", "1a", 0, 0, 0.7045], ["Br", "1b", "1/3", "2/3", 0.208], ["Br", "3d", 0.0686, 0.2237, 0.1975], ["Br", "3d", 0.1886, 0.7482, 0.7003], ["Br", "3d", 0.4691, 0.2593, 0.9535], ["Br", "3d", 0.5393, 0.1363, 0.5309]], "relaxed_in": "r²SCAN+U+rVV10 (U = 1.7 eV on Mn)", "starting_structure": "a calculated one from the Alexandria database"}, "ground_state": {"method": "r²SCAN+U+rVV10", "program": "our DFT code", "energy_above_hull_meV_per_atom": 59, "magnetic_order": "ferromagnetic", "kind_of_order_is_decided_in_this_method": false}, "notes_on_the_results": {"notes": ["Within 1.5 eV of the Fermi level the density of states, per eV and atom and averaged over about 0.1 eV, is highest (2.59) at −0.85 eV. It stays above half of that from −1.98 to −0.68 eV, which reaches beyond those 1.5 eV. Within 1.5 eV of the Fermi level it is lowest (0.000) at +1.30 eV.", "The remaining notes are on the crystal's structure and ground state.", "The magnetic order is undecided, since the lowest states are too close to rank with confidence.", "The Mn ions lie on a symmetry axis and, by a rough count from the net moment, may have their d level partly filled. Uniform strains that split it led to no clearly lower state, but no run started from a Jahn–Teller distortion that alternates from ion to ion. So r²SCAN+U+rVV10 could have missed a gap that needs such a distortion, or an order of the orbitals or charges.", "The electrons with a U may settle in several states, and this is the lowest that a search found in this cell.", "The ground state's Fermi level lies about 0.1 eV below a gap of about 2.3 eV, with 2 holes between them for every 23 atoms.", "The crystal comes out as a metal with its U, which suits insulators: a U favours moments, and an order of charges or orbitals that would open a gap can be missed."]}, "run_times": {"this_property": ["Our DFT code, r²SCAN+U+rVV10 single point with density of states (23 atoms, 96 k-points, 490-point k-mesh for the density of states, spin-polarised): 6.5 min on 32 vCPUs (Intel Xeon)."]}}